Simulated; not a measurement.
{"material": "amorphous Y₀.₆Er₀.₄O₁.₅ on 4H-SiC", "family": "amorphous insulators on GaN and silicon carbide", "design": {"channel": "4H-SiC", "host": "Y", "guest": "Er", "share": 0.4, "nitrogen": 0}, "what": "one cell of amorphous Y₀.₆Er₀.₄O₁.₅", "formula": "Er16Y24O60", "method": "Quenched from the melt with the learned potential PET-MAD, which also gave the vibrations, and relaxed with its cell in r²SCAN (our DFT code). The gap with vibrations is from one snapshot, so its difference from the gap at rest is noisy. A gap is at Γ. It passes over one filled level for every 20 anions, and up to as many empty ones that are spread over fewer than ten atoms. The optical permittivity is from r²SCAN in VASP.", "check_against_measurements": {"summary": "Barriers for holes were compared with 18 photoemission values from three groups, mostly of simple oxides on GaN. A change of insulator within one group's values was 0.63 eV off, against 1.03 eV for predicting no change, but among the metal oxides alone it was hardly better than predicting no change. Barriers for electrons failed the same check (1.6 eV off, no better than no change), and oxynitrides, the interface's own dipole and the other properties are unchecked.", "properties": {"barrier for holes": {"bar": "missed, with an error in a change of 0.63 eV, where 0.5 was allowed and predicting no change gives 1.03", "least_change_taken_as_resolved": "0.65 eV"}}, "failed": {"barrier for electrons": "an error in a change of 1.63 eV, against a bar of 0.50 and 1.60 for predicting no change"}}, "known_limit": "Against 12 measured cases on GaN and SiC, ten of this method's conduction edges were within about 0.8 eV, as often high as low. MgO's was about 3 eV too low, and that of an oxide of Al and Ti 1.5 eV too high. So a change in the barrier for electrons between insulators was no better than predicting none. Where our DFT code holds a lanthanide's 4f shell in the core, it uses pslibrary's PAW files with an added f projector. That projector was set by agreement with VASP, so a repeat in VASP isn't wholly independent.", "caveats": ["The learned potential treated Er as Y. DFT has Er with its 4f shell in the core, so the edges leave out any 4f levels.", "By our own rule, a cell is partly crystallised if its cations' strongest Bragg peak is over half a perfect crystal's. Glassy ones have 0.15 to 0.4 of it, and some lie between.", "The hybrid's gaps of these glasses can miss those of real films by about 2 eV either way. Silica's is 9.9 eV against a measured 8.9 (Afanas'ev and Stesmans, 2000), and MgO's barriers on GaN are 2.3 eV for holes and 0.1 for electrons, against a measured 1.2 and 2.8 (Supardan and colleagues, 2019)."], "quench_ps": 14.1, "partly_crystallised": true, "density_g_cm3": 6.364, "optical_permittivity_zz": 3.692, "gap_ev": {"r2scan": 4.082, "hse06": 5.069, "dielectric_dependent_pbe0": 5.986, "dielectric_dependent_pbe0_with_vibrations": 5.842}, "cations": {"Er": {"anions_around": 6.0, "median_bond_angstrom": 2.237}, "Y": {"anions_around": 6.083, "median_bond_angstrom": 2.284}}, "largest_force_left_ev_angstrom": 0.026, "structure_from_learned_potential": {"lattice_angstrom": [[11.558, 0.0, 0.0], [0.0, 11.558, 0.0], [0.0, 0.0, 11.558]], "sites_fractional": [["O", 0.2185, 0.4265, 0.1009], ["Er", 0.9856, 0.5837, 0.1725], ["Y", 0.3838, 0.7941, 0.4979], ["Er", 0.0496, 0.3229, 0.0744], ["O", 0.6849, 0.4782, 0.9869], ["O", 0.0716, 0.6757, 0.3131], ["O", 0.8175, 0.9661, 0.0394], ["Er", 0.6205, 0.4068, 0.6127], ["Er", 0.9131, 0.9066, 0.6297], ["Y", 0.2591, 0.5763, 0.9687], ["O", 0.348, 0.1468, 0.6027], ["O", 0.1745, 0.1555, 0.4003], ["Er", 0.8278, 0.1441, 0.1194], ["Y", 0.5457, 0.1113, 0.9776], ["O", 0.1664, 0.65, 0.8246], ["O", 0.5495, 0.4734, 0.301], ["O", 0.5587, 0.7075, 0.4712], ["O", 0.1605, 0.1946, 0.9779], ["Y", 0.0111, 0.1115, 0.8367], ["O", 0.32, 0.6404, 0.3783], ["Y", 0.6879, 0.1184, 0.3898], ["Er", 0.3142, 0.5251, 0.5334], ["O", 0.6225, 0.562, 0.7263], ["O", 0.8953, 0.4904, 0.7434], ["O", 0.5081, 0.8801, 0.6267], ["Y", 0.9532, 0.8053, 0.3523], ["O", 0.8116, 0.7496, 0.4671], ["Y", 0.6583, 0.8621, 0.5178], ["O", 0.8611, 0.7519, 0.1857], ["Er", 0.999, 0.3507, 0.6481], ["O", 0.0172, 0.4218, 0.2621], ["O", 0.9614, 0.3032, 0.4755], ["Y", 0.9858, 0.8518, 0.0512], ["O", 0.3212, 0.9002, 0.3548], ["O", 0.6428, 0.3218, 0.7825], ["O", 0.6051, 0.0326, 0.8137], ["O", 0.4309, 0.3892, 0.6044], ["Er", 0.3741, 0.5044, 0.2377], ["O", 0.9925, 0.1977, 0.1982], ["O", 0.8762, 0.2434, 0.741], ["O", 0.316, 0.3851, 0.3774], ["Y", 0.132, 0.3361, 0.3898], ["Y", 0.4659, 0.7776, 0.0414], ["O", 0.7511, 0.4968, 0.4913], ["Y", 0.8492, 0.3913, 0.3545], ["O", 0.7236, 0.7972, 0.6942], ["Er", 0.0334, 0.0608, 0.3117], ["O", 0.3832, 0.1588, 0.8599], ["O", 0.122, 0.2095, 0.7077], ["Er", 0.7229, 0.1405, 0.6977], ["O", 0.7843, 0.5188, 0.2159], ["O", 0.622, 0.2297, 0.5385], ["Y", 0.7118, 0.8903, 0.1924], ["O", 0.607, 0.9434, 0.3447], ["O", 0.9504, 0.4781, 0.996], ["O", 0.39, 0.1298, 0.0969], ["O", 0.3396, 0.6561, 0.127], ["O", 0.9159, 0.2286, 0.9717], ["O", 0.8652, 0.7425, 0.9368], ["Er", 0.4369, 0.0043, 0.2431], ["O", 0.4675, 0.4074, 0.0727], ["O", 0.3484, 0.898, 0.8622], ["O", 0.0701, 0.9753, 0.7039], ["O", 0.748, 0.2602, 0.2692], ["O", 0.6209, 0.7584, 0.9296], ["Y", 0.8043, 0.6347, 0.6339], ["Y", 0.6587, 0.6174, 0.3457], ["Y", 0.1719, 0.0527, 0.5654], ["Y", 0.2633, 0.0188, 0.9901], ["O", 0.0987, 0.9444, 0.929], ["Er", 0.2301, 0.7736, 0.241], ["Y", 0.5244, 0.4652, 0.8841], ["O", 0.9625, 0.7322, 0.6928], ["Er", 0.3243, 0.2907, 0.0176], ["O", 0.3644, 0.6685, 0.6417], ["Er", 0.7423, 0.8895, 0.8695], ["O", 0.1703, 0.4109, 0.5767], ["O", 0.7601, 0.0242, 0.5483], ["Er", 0.8104, 0.3632, 0.8843], ["Y", 0.5212, 0.7183, 0.7461], ["O", 0.3263, 0.8937, 0.1161], ["Y", 0.4262, 0.2485, 0.4613], ["O", 0.6756, 0.2295, 0.0355], ["O", 0.5087, 0.1583, 0.3279], ["O", 0.4327, 0.6335, 0.9032], ["O", 0.3325, 0.4097, 0.8657], ["O", 0.0907, 0.6861, 0.0511], ["O", 0.2777, 0.9104, 0.623], ["Y", 0.6376, 0.3806, 0.1545], ["O", 0.8346, 0.0181, 0.2805], ["O", 0.8525, 0.0125, 0.7778], ["O", 0.0205, 0.9487, 0.4694], ["Y", 0.9876, 0.6206, 0.8571], ["Y", 0.4225, 0.0117, 0.7246], ["Er", 0.7378, 0.6478, 0.047], ["O", 0.6117, 0.7187, 0.1749], ["Y", 0.1847, 0.8309, 0.7691], ["O", 0.5644, 0.958, 0.0911], ["O", 0.0713, 0.9047, 0.2163], ["Y", 0.295, 0.2882, 0.7242]]}, "structure_after_r2scan": {"lattice_angstrom": [[11.538, 0.122, -0.122], [0.122, 11.495, -0.011], [-0.122, -0.011, 11.354]], "sites_fractional": [["O", 0.2177, 0.4245, 0.1082], ["Er", 0.9865, 0.5865, 0.1733], ["Y", 0.3912, 0.7933, 0.4898], ["Er", 0.0456, 0.3253, 0.0762], ["O", 0.6847, 0.4789, 0.9849], ["O", 0.0774, 0.6707, 0.3167], ["O", 0.8064, 0.9682, 0.0416], ["Er", 0.6223, 0.4109, 0.6092], ["Er", 0.9205, 0.9072, 0.6416], ["Y", 0.2637, 0.5712, 0.9727], ["O", 0.3478, 0.1534, 0.6007], ["O", 0.1705, 0.1491, 0.3971], ["Er", 0.8256, 0.1453, 0.1176], ["Y", 0.5403, 0.1074, 0.9803], ["O", 0.1694, 0.6426, 0.8267], ["O", 0.5497, 0.4703, 0.3059], ["O", 0.5654, 0.6959, 0.4912], ["O", 0.1567, 0.2104, 0.97], ["Y", 0.01, 0.1176, 0.8424], ["O", 0.3248, 0.6378, 0.3776], ["Y", 0.6869, 0.1177, 0.3894], ["Er", 0.3085, 0.527, 0.5336], ["O", 0.6298, 0.5612, 0.7264], ["O", 0.9005, 0.4918, 0.7434], ["O", 0.5128, 0.8776, 0.6298], ["Y", 0.9584, 0.8009, 0.3606], ["O", 0.8053, 0.7424, 0.4557], ["Y", 0.6632, 0.8625, 0.5215], ["O", 0.8636, 0.7494, 0.1867], ["Er", 0.9996, 0.3498, 0.6456], ["O", 0.0158, 0.4217, 0.2588], ["O", 0.9671, 0.2988, 0.4729], ["Y", 0.9817, 0.8559, 0.0566], ["O", 0.3251, 0.8925, 0.3436], ["O", 0.647, 0.3241, 0.7789], ["O", 0.6067, 0.0363, 0.8129], ["O", 0.4334, 0.4002, 0.6078], ["Er", 0.3744, 0.5013, 0.2409], ["O", 0.9919, 0.1967, 0.1975], ["O", 0.8758, 0.2483, 0.7366], ["O", 0.3146, 0.3878, 0.3813], ["Y", 0.1339, 0.3314, 0.3848], ["Y", 0.4645, 0.7755, 0.0397], ["O", 0.7559, 0.4917, 0.4924], ["Y", 0.8512, 0.3894, 0.3515], ["O", 0.7391, 0.8004, 0.6954], ["Er", 0.0257, 0.0591, 0.3155], ["O", 0.3795, 0.1575, 0.8597], ["O", 0.119, 0.2088, 0.704], ["Er", 0.7242, 0.1438, 0.7009], ["O", 0.7836, 0.5201, 0.2148], ["O", 0.6227, 0.2326, 0.5392], ["Y", 0.7107, 0.8884, 0.1945], ["O", 0.6038, 0.9393, 0.3473], ["O", 0.9497, 0.485, 0.9966], ["O", 0.3808, 0.1275, 0.0977], ["O", 0.3441, 0.6538, 0.1295], ["O", 0.9074, 0.2385, 0.9738], ["O", 0.8637, 0.7457, 0.9358], ["Er", 0.433, 0.0025, 0.2404], ["O", 0.4638, 0.4083, 0.0723], ["O", 0.3459, 0.8932, 0.8516], ["O", 0.0823, 0.9649, 0.7168], ["O", 0.7486, 0.2587, 0.2688], ["O", 0.6208, 0.7611, 0.9248], ["Y", 0.8083, 0.6332, 0.6294], ["Y", 0.6598, 0.617, 0.3478], ["Y", 0.1672, 0.0572, 0.5698], ["Y", 0.2583, 0.0181, 0.9821], ["O", 0.0791, 0.9764, 0.9607], ["Er", 0.2287, 0.7711, 0.2345], ["Y", 0.5234, 0.4582, 0.8798], ["O", 0.9732, 0.7276, 0.6806], ["Er", 0.3202, 0.2901, 0.019], ["O", 0.3428, 0.681, 0.6417], ["Er", 0.741, 0.8927, 0.8689], ["O", 0.1709, 0.4107, 0.5797], ["O", 0.7611, 0.0246, 0.5524], ["Er", 0.8141, 0.3745, 0.8766], ["Y", 0.5254, 0.7162, 0.7455], ["O", 0.3199, 0.8906, 0.1086], ["Y", 0.4316, 0.2524, 0.4628], ["O", 0.6662, 0.2238, 0.0416], ["O", 0.5056, 0.155, 0.3272], ["O", 0.4343, 0.6303, 0.8986], ["O", 0.3311, 0.4083, 0.8675], ["O", 0.0923, 0.6891, 0.0558], ["O", 0.2857, 0.9168, 0.6045], ["Y", 0.6366, 0.3818, 0.153], ["O", 0.8318, 0.02, 0.2813], ["O", 0.854, 0.0153, 0.7832], ["O", 0.015, 0.9512, 0.478], ["Y", 0.9914, 0.6254, 0.8583], ["Y", 0.4227, 0.0134, 0.7206], ["Er", 0.7392, 0.6469, 0.0447], ["O", 0.6147, 0.7156, 0.1721], ["Y", 0.2079, 0.8043, 0.7369], ["O", 0.5558, 0.9531, 0.0947], ["O", 0.068, 0.9005, 0.2284], ["Y", 0.2895, 0.2923, 0.7219]]}, "run_times": ["r²SCAN and HSE06 on the channel's crystal in our DFT code (8 atoms): 8 s on 16 vCPUs (Intel Xeon).", "melt, quench and vibrations of the glass with PET-MAD, 6 runs (100 atoms): 2,174 to 2,250 s each on 4 vCPUs (AMD EPYC).", "r²SCAN relaxation of the glass in our DFT code, 6 runs (100 atoms): 109 to 441 s each on 16 vCPUs (AMD EPYC, Intel Xeon).", "levels of the glass in our DFT code, once with HSE06 and twice with dielectric-dependent PBE0, 6 runs (100 atoms): 219 to 550 s each on 16 vCPUs (AMD EPYC, Intel Xeon).", "melt and quench of the insulator on the channel with PET-MAD, 10 runs (275 atoms): 1,097 to 1,901 s each on 16 vCPUs (AMD EPYC).", "r²SCAN relaxation of the stack in our DFT code, 10 runs (371 atoms): 207 to 503 s each on 16 vCPUs (AMD EPYC, Intel Xeon)."]}